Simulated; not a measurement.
{"formula": "HfO2", "space_group": "P2_1/c", "property": "relaxed structure and ground state", "method": {"name": "revPBE+D3", "program": "dft", "in_general": "The crystal is relaxed with density functional theory in a plane-wave PAW code, using revPBE+D3, with spin. That is revPBE, a GGA functional, with the D3(BJ) correction for dispersion forces. DFT starts from a learned potential's guess (PET-MAD or PET-OMat) where that lies near the starting structure, and from the starting structure too where the guess goes far. A few collinear magnetic orders are tried wherever a moment survives, and the relaxation keeps the starting symmetry unless such an order lowers it. All this is at 0 K, for perfectly ordered crystals, without zero-point energy, spin–orbit coupling or a Hubbard U."}, "structure": {"cell": {"a": 5.122, "b": 5.215, "c": 5.295, "beta": 99.36}, "sites": [["Hf", "4e", 0.2233, 0.0424, 0.2919], ["O", "4e", 0.0539, 0.7413, 0.52], ["O", "4e", 0.4269, 0.1595, 0.6623]], "relaxed_in": "revPBE+D3", "starting_structure": "a measured one from the Crystallography Open Database", "before_relaxation": {"space_group": "P2_1/c", "cell": {"a": 5.118, "b": 5.186, "c": 5.284, "beta": 99.35}, "sites": [["Hf", "4e", 0.2245, 0.0397, 0.292], ["O", "4e", 0.0513, 0.7419, 0.5199], ["O", "4e", 0.4258, 0.1684, 0.6533]]}}, "values": {"volume_Å3_per_atom": 11.63, "density_g_per_cm3": 10.02, "formation_energy_eV_per_atom": -3.429, "band_gap_eV": 4.11, "least_direct_gap_eV": 4.18, "magnetic_order": "none"}, "measured": ["Measured at an unlisted temperature: a = 5.118 Å, b = 5.186 Å, c = 5.284 Å and β = 99.35° (Journal of Solid State Chemistry 179, 512, 2006; COD 1528988). The relaxed volume is 0.8% larger. In the measured cell, the relaxed fractional coordinates put every atom within 0.07 Å of its measured place."], "notes_on_the_results": {"notes": ["Relaxed HfO₂: space group P2_1/c, 12 atoms in the primitive cell, 11.63 Å³ per atom, 10.02 g/cm³", "Neighbours: Hf has 7 O at 2.05 to 2.25 Å. O1 has 4 Hf at 2.15 to 2.25 Å. O2 has 3 Hf (1 at 2.05, 1 at 2.06 and 1 at 2.15 Å). The shortest Hf–Hf distance is 3.33 Å.", "Formation energy: −3.429 eV per atom, from hcp Hf (space group P6_3/mmc) and O₂ molecules.", "Magnetism: no moments survive from a start with parallel spins.", "Band gap (revPBE+D3): 4.11 eV, indirect, from Γ to the zone-boundary point k = (0.5, 0, 0). The least direct gap is 4.18 eV, at a point near k = (0.46, 0, 0.12). Here k is in the reciprocal axes of the conventional cell."]}, "run_times": {"this_calculation": ["revPBE+D3 single point, 2 runs (12 atoms): 18 s (280 k-points) and 23 s (72 k-points, spin-polarised) on 4 vCPUs (Intel Xeon).", "revPBE+D3 relaxation (12 atoms, 72 k-points, 8 steps): 58 s on 4 vCPUs (Intel Xeon).", "revPBE+D3 single point with band energies, 3 runs (12 atoms, 72 k-points): from 9 s (bands at 31 k-points) to 23 s (bands at 147 k-points) on 4 vCPUs (Intel Xeon), summing to 42 s.", "s-dftd3, D3 dispersion energies at several volumes (12 atoms): 1 s on 4 vCPUs (AMD EPYC).", "Together these used 9.5 vCPU-minutes."]}}